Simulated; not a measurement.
{"formula": "Co2Rh3", "space_group": "C2/m", "property": "plasma frequency and Fermi velocity", "method": {"name": "r²SCAN", "program": "The DFT code and BoltzTraP2 26.3.1", "known_error": "In our tests on 28 metals, its plasma frequencies missed the measured ones by 13% in the median and were mostly too high, most of all in the magnets Fe and FeSn, at 1.7 and 2.6 times the measured."}, "notes": ["BoltzTraP2 interpolated the bands from 6668 irreducible k-points. The sums over the Fermi surface are at 300 K, without spin–orbit coupling. The plasma frequency is Drude's, unscreened. All electrons are taken to have one mean free path λ, which isn't calculated. Correlations that make electrons heavier are left out.", "These are the figures of the magnetic order that is given, and can change much with that order.", "The remaining notes are on the crystal's structure and ground state.", "r²SCAN puts the magnetic metals Cr, Fe and Co too low in energy beside many of their compounds, so one that has been made can seem unstable, most of all where that element is among its competing phases.", "r²SCAN can give a metal moments that are too large, or that the real one lacks, and can choose the wrong order."], "caution": "The crystal's structure or ground state is in some doubt; see the notes after the results.", "structure": {"cell": {"a": 8.758, "b": 2.661, "c": 6.454, "beta": 121.26}, "sites": [["Co", "4i", 0.3917, 0, 0.5976], ["Rh", "2a", 0, 0, 0], ["Rh", "4i", 0.1897, 0, 0.7815]], "relaxed_in": "r²SCAN", "starting_structure": "a calculated one from the Alexandria database"}, "values": {"plasma_frequency_eV": 5.3, "rms_fermi_velocity_1e5_m_per_s": 3.52, "resistivity_times_mean_free_path_1e-16_ohm_m2": 7.06, "lowest_plasma_frequency_eV": 4.51, "highest_plasma_frequency_eV": 6.26, "resistivity_times_mean_free_path_along_best_axis_1e-16_ohm_m2": 5.23, "resistivity_times_mean_free_path_along_worst_axis_1e-16_ohm_m2": 8.72, "spin_polarisation_of_current_percent": -7}, "ground_state": {"method": "r²SCAN", "program": "dft", "energy_above_hull_meV_per_atom": 57, "magnetic_order": "ferromagnetic"}, "notes_on_the_results": {"notes": ["The plasma frequency is 6.26 eV along b, 4.96 at 3° from the normal to the ab plane and 4.51 at 3° from a, with a root mean square of 5.30.", "The resistivity times λ is 5.23 × 10⁻¹⁶ Ω m² along b, 8.42 at 17° from [101] and 8.72 at 3° from [10−1], with a harmonic mean of 7.06.", "The mean plasma frequency is 3.61 eV for the majority spin and 3.88 eV for the minority spin, which add in squares. In these sums the two spins have 0.44 and 0.67 states per eV and atom, with root-mean-square velocities of 3.80 and 3.33 × 10⁵ m/s. With one relaxation time, the current's spin polarisation is 7%, in favour of the minority spin.", "The remaining notes are on the crystal's structure and ground state.", "The ground state leaves out spin–orbit coupling, which is strong on Rh, and can change or remove the moments, and with them the order and any gap."]}, "run_times": {"this_property": ["r²SCAN single point with band energies, 20 runs (5 atoms, 1,800 k-points, spin-polarised): from 25 s to 51 s (both of those: bands at 667 k-points) on 16 vCPUs (Intel Xeon), summing to 12 min.", "BoltzTraP2, band interpolation and Boltzmann transport, 3 runs (5 atoms): from 15 s (14 bands, 314 irreducible k-points) to 31 s (16 bands, 2,378 irreducible k-points) on 4 vCPUs (AMD EPYC), summing to 66 s.", "BoltzTraP2, band interpolation and Boltzmann transport (5 atoms, 16 bands, 6,668 irreducible k-points): 2.0 min on 32 vCPUs (AMD EPYC).", "Together these used 4.3 vCPU-hours."]}}